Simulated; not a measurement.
{"material": "amorphous Ta₅₂Ti₄₈ oxide", "nominal_atomic_percent": {"O": 69.33, "Ta": 15.95, "Ti": 14.72}, "how_its_cells_were_made": "The learned potential PET-MAD-S 1.6 cooled 6 melts of about 100 atoms (starting temperature 3700 to 4300 K) at 81 to 94 K/ps, with its pressure corrected to DFT's, to 45% of their starting temperature, and then to 300 K in a few ps. VASP, in r²SCAN+rVV10 without spin, then relaxed each glass's atoms and volume at 0 K. Springs kept the hot anions from pairing. So fast a quench leaves more disorder than a real glass has, and the composition may really crystallise or unmix.", "cells": 6, "density": {"method": "The volume that VASP's r²SCAN+rVV10 gave after the learned potential's quench.", "known_error": "It was 4% from the measured density (root mean square) in 45 oxide glasses and dense films.", "g_per_cm3": 6.15}, "thermal_conductivity": {"method": "Calculated by the harmonic theory of Allen and Feldman, in r²SCAN+rVV10 without spin, by our plane-wave PAW DFT code. That relaxed each cell's atoms again at its volume, to 0.003 eV/Å, and found its force constants by perturbation theory, at 500 eV and Γ. They were interpolated to 4×4×4 wavevectors, with the long-ranged forces of the Born charges. A mode's diffusivity sums its couplings to the others by the heat flux, and we gave that sum's delta function a Gaussian's standard deviation of 1.1 to 1.2 meV, which is four spacings of the lower half of the modes. The modes have Bose–Einstein statistics, and the structure is frozen at every temperature. Anharmonicity, the long free paths of sound waves, any electrons' heat and a film's interfaces are left out.", "known_error": "It usually reads low, and it failed its check on films. For about 55 bulk oxide glasses at room temperature, it gave a median 0.8 of the measured value, and 0.65 to 1.1 for eight in ten. About a quarter of those were measured as diffusivities, which we multiplied by our own heat capacities. For 19 oxide and nitride films the median was 0.8 too, but that range was 0.5 to 1.6, and it predicted the changes between one laboratory's films no better than assuming none. In–Zn and In–Ga–Zn oxides read 0.45 to 0.75, and no oxide of Hf or Zr could be checked. Other temperatures are nearly unchecked, and the cold values can be much lower still, as Si₃N₄'s was at 100 K.", "numerical_tests": "In tests on three to fourteen oxide cells each, other k-points, a higher cutoff or HSE06 moved the value at 300 K by under 2%. Twice the atoms moved Al₂O₃'s by 2%, and SiO₂'s by −1 ± 8%. VASP's force constants, with our own sum, agreed within 3% in two cells.", "cautions": ["Some of these results are doubtful; see the notes after them."], "at_300_k_w_per_m_k": 0.806, "its_standard_error_over_the_cells": 0.02, "by_cell_at_300_k_w_per_m_k": {"1": 0.782, "2": 0.771, "3": 0.785, "4": 0.757, "5": 0.82, "6": 0.919}, "thermal_diffusivity_at_300_k_mm2_per_s": 0.338, "by_temperature_w_per_m_k": {"100 K": 0.382, "150 K": 0.54, "200 K": 0.656, "250 K": 0.742, "300 K": 0.806, "400 K": 0.888, "500 K": 0.937, "600 K": 0.966}, "notes_on_the_results": {"cautions": ["In cell 4, some interpolated modes away from Γ are imaginary, and are left out."]}}, "minimum_thermal_conductivity": {"method": "Cahill and Pohl's formula, for comparison, with the speeds of sound from Voigt's averages of VASP's r²SCAN+rVV10 elastic constants. For those a learned potential proposed how the ions follow a strain.", "known_error": "For about 75 oxides and nitrides, the value at 300 K was a median 1.0 times the measured one, and 0.7 to 1.6 for eight in ten. Such cells' Young's moduli average about a fifth under the measured ones, so the speeds are probably a tenth low.", "longitudinal_and_transverse_speeds_km_per_s": [4.69, 2.54], "at_300_k_w_per_m_k": 0.9, "at_high_temperature_w_per_m_k": 1.0}, "thermodynamics": {"method": "Our harmonic sums over the same r²SCAN+rVV10 modes of our DFT code, at constant volume.", "known_error": "They weren't checked against measurements. They leave out anharmonicity, expansion, the glass transition and the configurational entropy.", "heat_capacity_j_per_g_k": {"100 K": 0.154, "150 K": 0.236, "200 K": 0.301, "250 K": 0.351, "300 K": 0.388, "400 K": 0.437, "500 K": 0.465, "600 K": 0.483}, "vibrational_entropy_at_300_k_j_per_k_and_mole_of_atoms": 18.8, "zero_point_energy_mev_per_atom": 73.4}, "vibrations": {"method": "Our sums over the same harmonic r²SCAN+rVV10 modes and Allen–Feldman diffusivities of our DFT code, with the cells pooled. A participation ratio is 1 where all atoms share a mode's energy equally.", "known_error": "They weren't checked against measurements. In four cells of various glasses, VASP's wavenumbers agreed within about 5 cm⁻¹ (root mean square). So small a cell describes the lowest band poorly, and overstates a localised mode's participation ratio.", "columns": ["per cent of the modes", "their mean diffusivity in mm²/s", "per cent of the conductivity at 300 K", "their mean participation ratio at Γ", "per cent of the infrared intensity at Γ, by the Born charges of every cell"], "by_wavenumber_per_cm": {"0 to 100": [8.6, 0.546, 18.9, 0.22, 0.7], "100 to 200": [16.0, 0.37, 23.0, 0.36, 4.0], "200 to 300": [17.1, 0.337, 20.7, 0.43, 12.4], "300 to 400": [14.4, 0.31, 14.4, 0.4, 16.2], "400 to 500": [12.7, 0.251, 9.0, 0.34, 16.9], "500 to 600": [10.2, 0.237, 5.7, 0.29, 19.6], "600 to 700": [9.4, 0.242, 4.4, 0.25, 17.8], "700 to 800": [3.8, 0.261, 1.5, 0.23, 6.2], "800 to 900": [4.5, 0.337, 1.8, 0.23, 4.1], "900 to 1000": [3.2, 0.244, 0.7, 0.13, 2.0], "1000 to 1100": [0.1, 0.018, 0.0, 0.06, 0.1]}}, "dielectric_response": {"method": "Perturbation theory in r²SCAN+rVV10 by our DFT code, on a shifted 2×2×2 mesh, with the ions' part from the harmonic modes at Γ. One soft mode can dominate that part in a cell, so these are medians over every cell.", "known_error": "These weren't themselves checked against measurements. In 356 oxide cells both constants were a median 2% above those of a method in VASP, whose static constant erred by about 25% against measured oxides. That one was 1.6 to 1.8 times too high for five of nine films with much La or Zr, and only 0.4 to 0.6 of the four highest measured constants, those of Nb₂O₅, SrTa₂O₆, LaLuO₃ and a bismuth borate.", "electronic_dielectric_constant": 4.78, "static_dielectric_constant": 24.3, "mean_born_charges_e": {"O": -2.57, "Ta": 6.42, "Ti": 5.23}}, "run_times": ["r²SCAN+rVV10 relaxation, perturbation theory with a field and Allen–Feldman sums in our DFT code, 6 runs (98 to 101 atoms): 527 to 887 s each on 16 vCPUs (AMD EPYC)."]}